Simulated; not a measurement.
{"formula": "Ta3NiC", "space_group": "Cmcm", "property": "orbital make-up of the electronic states", "method": {"name": "r²SCAN, with Löwdin's projections of the states", "program": "our DFT code", "known_error": "In our tests on 61 crystals, our DFT code and VASP agreed within 0.05 eV on a centre and 1 point on a share nine times in ten, but another choice of orbitals often changes a share by 10 to 60% of itself, and typically moves a centre by 0.1 eV, or by 0.3 for an early metal's d and 0.7 for a metal's p."}, "notes": ["Our DFT code projects the states on free atoms' orbitals, made orthogonal by Löwdin's method, and our own script averages over energy, so counts and shares are approximate.", "A shell's centre is the mean energy of the middle 80% of its filled states, over all its element's atoms, and its marks are the means around their 10% and 90% points. Its count includes its share of the bonds, so a formally empty shell has one too.", "Energies are from the Fermi level, and states are counted down to −12 eV, or −17 for Ta 5d and C 2p. A shell may have gaps between its marks, so its centre is a mean and needn't be a level. Weight in a distant band can pull a mark far out, and the centre too.", "Densities of states are of both spins, and are converged to about 5%, except beside narrow peaks and in dips. Those at the Fermi level are averaged over about 0.1 eV, so beside a steep edge they take in its tail.", "The rest of the states lies in shells that aren't named, such as most elements' outer s, or in no orbital, as between the atoms. Most metals' empty p shells aren't projected on, so their neighbours' counts and shares take in part of that weight.", "These states are calculated without spin–orbit coupling, which would split Ta 5d."], "values": {"filled_shells": {"Ta 5d": {"electrons_per_atom": 3.9, "centre_eV": -2.99, "lower_mark_eV": -6.6, "upper_mark_eV": -0.6}, "Ni 3d": {"electrons_per_atom": 8.7, "centre_eV": -2.63, "lower_mark_eV": -3.7, "upper_mark_eV": -1.0}, "C 2p": {"electrons_per_atom": 3.3, "centre_eV": -4.81, "lower_mark_eV": -6.7, "upper_mark_eV": -2.3}}, "states_at_the_fermi_level_per_eV_per_atom": 0.71, "mean_states_per_eV_per_atom_in_ranges_from_the_fermi_level": {"−1.5 to 0 eV": 0.65, "−0.3 to 0 eV": 0.73, "0 to 0.3 eV": 0.7, "0 to 1.5 eV": 0.54}, "shares_at_the_fermi_level_percent": {"Ta 5d": 66, "Ni 3d": 22, "C 2p": 2, "the rest": 10}, "states_at_the_fermi_level_per_eV_per_atom_of_its_element": {"Ta 5d": 0.78, "Ni 3d": 0.78, "C 2p": 0.068}}, "structure": {"cell": {"a": 3.179, "b": 10.482, "c": 8.379}, "sites": [["Ta", "4c", 0, 0.0582, 0.25], ["Ta", "8f", 0, 0.3659, 0.0562], ["Ni", "4c", 0, 0.7462, 0.25], ["C", "4a", 0, 0, 0]], "relaxed_in": "r²SCAN", "starting_structure": "a calculated one from the Alexandria database"}, "ground_state": {"method": "r²SCAN", "program": "our DFT code", "energy_above_hull_meV_per_atom": 58, "magnetic_order": "none"}, "notes_on_the_results": {"notes": ["Within 1.5 eV of the Fermi level the density of states, per eV and atom and averaged over about 0.1 eV, is highest (1.00) at the lower end of that range. Within 1.5 eV of the Fermi level it is lowest (0.33) at +1.20 eV."]}, "run_times": {"this_property": ["Our DFT code, r²SCAN single point with density of states (10 atoms, 720 k-points, 3,872-point k-mesh for the density of states): 53 s on 16 vCPUs (Intel Xeon)."]}}